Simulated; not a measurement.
{"formula": "Ba2La3Sn4", "space_group": "P2_1/c", "property": "relaxed structure and formation energy", "method": {"name": "r²SCAN", "program": "dft", "known_error": "On alloys and other crystals with few anions or none in our tests, it missed measured formation enthalpies by 0.05 eV per atom and volumes by 1.5% on average. Its competing phases and elements may have used any of our builds. Put on one zero, their energies agreed within 0.13 meV per atom in nine of ten, but about one magnetic run in fifty ended in another state."}, "notes": ["A learned potential took the relaxation's first steps, and DFT finished it. No distortion of lower symmetry was looked for, except any that an order of spins or orbitals brings, so the crystal may be unstable against one.", "The values with spin–orbit coupling rest on a further run, with no atom moved and the spins started along c. All the others leave it out.", "The hull is built from a list of measured and predicted phases of these elements, in the same method. Most of those were relaxed by a learned potential and then loosely by DFT, which in a few left the potential's cell as it was.", "A label such as La1 counts that element's sites, in the structure's order.", "Our list of phases has no other structure of this formula, so none was compared.", "r²SCAN puts grey tin, the reference for Sn, about 0.1 eV per atom too far below white tin, the metal (against the real difference in Mehl et al., arXiv:2010.07168). So a metal's formation energy can be about 0.1 eV too high for each Sn atom, as our fit to measured intermetallics also finds, with a wide scatter. That changes its energy above the hull only where elemental Sn is a competing phase.", "r²SCAN can give a metal moments that are too large, or that the real one lacks, and can choose the wrong order."], "caution": "Some of these results are doubtful; see the notes after them.", "values": {"formation_energy_eV_per_atom": -0.897, "energy_above_hull_meV_per_atom": 0, "cohesive_energy_eV_per_atom": 4.11, "band_gap_eV": 0.0, "states_at_fermi_level_per_eV_per_atom": 0.25, "unenhanced_sommerfeld_coefficient_mJ_per_K2_per_mol_of_atoms": 0.59, "density_g_per_cm3": 5.89, "volume_Å3_per_atom": 36.52, "magnetic_order": "ferromagnetic", "kind_of_order_is_decided_in_this_method": false, "net_moment_μB_per_formula_unit": 0.93, "formation_energy_with_spin_orbit_eV_per_atom": -0.901, "band_gap_with_spin_orbit_eV": 0.0, "states_at_fermi_level_with_spin_orbit_per_eV_per_atom": 0.25, "dimensions_of_bonding": 3, "is_polar": false, "nearest_neighbours_Å": {"Sn–Sn": 3.01, "La–Sn": 3.29, "Ba–Sn": 3.62}, "neighbours": {"Ba": "7 Sn at 3.62 to 4.12 Å, 8 La at 4.14 to 4.79 Å and 3 Ba (2 at 4.50 and 1 at 4.58 Å)", "La1": "6 Sn (2 at 3.38, 2 at 3.54 and 2 at 3.59 Å), 4 La (2 at 3.88 and 2 at 3.93 Å) and 4 Ba (2 at 4.14 and 2 at 4.22 Å)", "La2": "6 Sn at 3.29 to 3.44 Å, 2 La at 3.88 and 3.93 Å and 2 Ba at 4.28 and 4.30 Å", "Sn1": "1 Sn at 3.10 Å, 5 La at 3.31 to 3.59 Å and 3 Ba (1 at 3.67, 1 at 3.68 and 1 at 3.73 Å)", "Sn2": "1 Sn at 3.01 Å, 4 La at 3.29 to 3.54 Å and 4 Ba (3 at 3.62 to 3.66 and 1 at 4.12 Å)"}, "lowest_mixture_of_other_formulas": [{"formula": "La4Sn3", "space_group": "I-43d", "share_of_atoms": 0.583, "formation_energy_eV_per_atom": -0.931, "structure_is_by_analogy": true}, {"formula": "BaSn", "space_group": "Cmcm", "share_of_atoms": 0.278, "formation_energy_eV_per_atom": -0.846, "structure_is_from": "the Materials Project"}, {"formula": "Ba3Sn2", "space_group": "P4_32_12", "share_of_atoms": 0.139, "formation_energy_eV_per_atom": -0.802, "structure_is_from": "the Materials Project"}], "energy_above_that_mixture_meV_per_atom": -8}, "structure": {"cell": {"a": 8.856, "b": 8.996, "c": 8.617, "beta": 106.78}, "sites": [["Ba", "4e", 0.3071, 0.1773, 0.4292], ["La", "2a", 0, 0, 0], ["La", "4e", 0.2533, 0.6722, 0.2462], ["Sn", "4e", 0.0037, 0.6205, 0.8728], ["Sn", "4e", 0.4161, 0.5383, 0.6237]], "relaxed_in": "r²SCAN", "before_relaxation": {"source": "a guess, made by putting other elements into another crystal's structure, and relaxing or resizing it with learned potentials", "space_group": "P2_1/c", "cell": {"a": 8.884, "b": 8.937, "c": 8.591, "beta": 107.44}, "sites": [["Ba", "4e", 0.3104, 0.1756, 0.4314], ["La", "2a", 0, 0, 0], ["La", "4e", 0.2551, 0.6735, 0.248], ["Sn", "4e", 0.0019, 0.619, 0.8728], ["Sn", "4e", 0.4172, 0.5372, 0.6248]]}}, "notes_on_the_results": {"notes": ["The states at the Fermi level are averaged over about 0.1 eV. Its bands overlap so little that this average may be what gives it most of them, so they and the Sommerfeld coefficient are only rough.", "The formation energy is relative to bcc Ba, double hcp La and grey Sn.", "The relaxed crystal is itself among the listed phases, one built by analogy with a form of La₃Ac₂Sn₄.", "The magnetic order is undecided, since the lowest states are too close to rank with confidence.", "It has no gap, as the valence and conduction bands overlap, by at least 0.13 eV.", "With spin–orbit coupling it has no gap, as the valence and conduction bands, of both spins together, overlap by at least 0.06 eV. Without it there is none, as they overlap by at least 0.06 eV. The two overlaps come from different k-points, so a change in them needn't all be the coupling's."]}, "run_times": {"relaxation_and_ground_state": ["The learned potential PET-MAD, first guess at the structure, which DFT may not use (18 atoms): 10 s on 4 vCPUs (AMD EPYC).", "r²SCAN single point (18 atoms, 16 k-points, spin-polarised): 45 s on 4 vCPUs (AMD EPYC).", "r²SCAN single point, 9 runs (light settings): from 11 s (18 atoms, 48 k-points) to 2.0 min (72 atoms, 16 k-points, spin-polarised) on 16 vCPUs (AMD EPYC), summing to 5.9 min.", "r²SCAN relaxation, 4 runs (spin-polarised): from 68 s (18 atoms, 144 k-points, 2 steps) to 1.9 min (18 atoms, 72 k-points, 6 steps) on 16 vCPUs (AMD EPYC), summing to 5.7 min.", "r²SCAN single point with band energies, 5 runs (18 atoms, 144 k-points, spin-polarised): from 68 s (bands at 10 k-points) to 2.2 min (bands at 126 k-points) on 16 vCPUs (AMD EPYC), summing to 7.8 min.", "r²SCAN single point with density of states (18 atoms, 36 k-points, 288-point k-mesh for the density of states, spin-polarised): 83 s on 16 vCPUs (AMD EPYC).", "r²SCAN+SOC single point with density of states (18 atoms, 36 k-points, 288-point k-mesh for the density of states): 24 min on 16 vCPUs (AMD EPYC).", "r²SCAN+SOC single point with band energies (18 atoms, 36 k-points, bands at 19 k-points): 97 s on 16 vCPUs (AMD EPYC).", "Together these used 13 vCPU-hours."]}}